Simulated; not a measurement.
{"fragment": "CCHCHCC", "formula": "C5H2", "face": "RuAl(110)", "about": "Part of a network of reactions for the thermal atomic layer deposition of RuAl on itself. The slab was cut from the crystal at rev-vdW-DF2's lattice (a = 2.993 Å), and is 6.3 Å thick, with its lowest 50% of atoms held and Al and Ru outermost. In rev-vdW-DF2 its surface energy is 42% above that of the lowest face that was tried, (100), at chemical potentials midway between those of the film's equilibria with its two neighbouring solids. In rev-vdW-DF2's tests of this slab with Cl, CO and an adatom, a finer k-mesh than the energies' moved an energy of adsorption by up to 0.007 eV (0.4%), a wider cell (where the site was the same) by 0.01 eV (0.6%), and more held layers by 0.05 eV (2.7%), where the percentages are of those energies' mean size. The clean slab has no moment in rev-vdW-DF2, but r²SCAN+rVV10 has a magnetic state that is 1 meV an atom lower, which isn't used.", "method": "Plane-wave PAW DFT. rev-vdW-DF2 made the structures and vibrations, from starts that learned potentials proposed, and r²SCAN+rVV10, optB88-vdW and RPBE are single points on those structures. optB88-vdW is close kin to rev-vdW-DF2, so their agreement shows little, and RPBE has no dispersion, so it binds large fragments too weakly. A star marks what is adsorbed. Each fragment is alone in its cell on a clean face, where a film that grows is crowded and rough. Energies are electronic, with no zero-point energy unless they say so. The slab is Al32Ru32, with its lowest 32 atoms held, in a cell of 1.01 nm² by 22.5 Å, with a dipole correction. Its k-mesh is 2×2 shifted for structures and 3×3 for energies, which are extrapolated from a Gaussian smearing of 0.2 eV. Each energy had a search for lower electronic states. rev-vdW-DF2's also tested for a magnet, and the other methods have spin only where it found one. Free molecules and solids were relaxed in rev-vdW-DF2 too, in cells and meshes of their own, and each method has one cutoff for them and the slab. Atoms count as bonded within 1.22 times the sum of their covalent radii plus 0.1 Å, and hollows of different stacking aren't told apart. Wavenumbers are with the slab held still, so by the reduced mass the stretch of a bond to one of its atoms is too low, by up to about half where that atom is much the lighter.", "search": "The learned potential PET-MAD relaxed 112 starts, which were made by docking it at random sites. It then tried 96 changes to the lowest. Another learned potential relaxed 144 more starts. DFT relaxed 5 of the proposed structures.", "known_errors": ["Against 9 binding energies of H, O and small molecules on Ru, Rh and Ir, derived from measurements, the mean absolute error was 0.33 eV (29% of the mean size) in rev-vdW-DF2, 0.49 (43%) in r²SCAN+rVV10, 0.33 (29%) in optB88-vdW and 0.29 (25%) in RPBE. In rev-vdW-DF2, all of them were too strong. RPBE's error is mostly that of NH₃ and two alkanes, which it binds too weakly or not at all. In rev-vdW-DF2, 7 differences between them of over 0.2 eV (0.61 on average) were 25% off, and 100% had the right sign. So rev-vdW-DF2 missed our pass mark (0.2 eV and 25%, with differences under 50% off and 85% right in sign). Trends between faces are barely tested. No measured case had a halogen, a precursor or a large ligand, or was on Mo or a compound.", "A random 75 early fragments were searched again, about three times as hard and from another seed. In rev-vdW-DF2 that found a state over 0.1 eV lower (3% of a mean formation energy) in 6 of them, by at most 0.8 eV. The larger ones among them had had about 50 to 65 starts on PET-MAD, where later ones have 112."], "first_starts_that_became_something_else_on_PET-MAD": {"cyclo[CCCCHCH]*": 4, "CHCCHCC*": 3, "cyclo[CCH(CC)CH]*": 1, "cyclo[C(C)CCHCH]*": 1}, "formation_energy_eV": {"reaction": "5 CH4(g) → CCHCHCC* + 9 H2(g)", "rev-vdW-DF2": 5.6, "r²SCAN+rVV10": 6.2, "optB88-vdW": 5.68, "RPBE": 7.17, "range": "1.57 eV, 25% of their mean size (0.60 eV without RPBE)", "signs": "agree"}, "in_rev-vdW-DF2": {"bonded": "C to 1 Al and 2 Ru (×3)", "bonds_to_the_slab_Å": {"C1–Al(s)": [1.98], "C1–Ru(s)": [2.09, 2.09], "C2–Al(s)": [2.15], "C2–Ru(s)": [2.21, 2.21], "C7–Ru(s)": [1.96, 1.96], "C7–Al(s)": [2.17]}, "own_bonds_Å": {"C1–C2": 1.39, "C2–C3": 1.45, "C3–H4": 1.09, "C3–C5": 1.38, "C5–H6": 1.09, "C5–C7": 1.44}, "bader_charge_e": -2.07, "bader_charges_e": {"C1": -0.86, "C2": -0.59, "C3": 0.01, "H4": 0.06, "C5": -0.03, "H6": 0.06, "C7": -0.73}, "work_function_eV": {"clean": 4.91, "with_it": 4.68}, "d_band_centre_of_the_bonded_atoms_when_clean_eV": -0.83, "largest_move_of_a_slab_atom_Å": 0.18, "wavenumbers_cm-1": "132 237 303 342 379 388 396 432 502 545 672 703 868 935 1090 1147 1311 1391 1416 3038 3055", "poses_and_their_eV_above_it_on_the_structures_mesh": [["C to 1 Al and 2 Ru (×3)", 0.0], ["C to 1 Al and 2 Ru (×2); C to 1 Al and 1 Ru; C to 1 Ru", 0.09], ["C to 1 Al and 2 Ru (×2); C to 1 Al and 1 Ru; C to 1 Ru (×2)", 0.11]], "structure_Å": "C1 0.00 0.00 1.31; C2 1.12 -0.80 1.49; C3 1.85 -1.32 2.63; H4 1.47 -1.05 3.62; C5 2.97 -2.11 2.53; H6 3.46 -2.46 3.45; C7 3.55 -2.51 1.28; Al(s) -1.30 0.92 0.14; Ru(s) -0.32 -1.64 0.05; Ru(s) 1.43 0.85 0.05; Al(s) 2.23 -1.58 -0.18; Ru(s) 4.82 -1.62 0.08; Ru(s) 3.13 -4.01 0.08"}, "run_times": ["a search for a fragment's poses with the learned potential PET-MAD (71 atoms): 333 s on 16 vCPUs (Intel Xeon).", "relaxations with a learned potential, and not DFT (71 atoms): 18 s on one shared H100.", "rev-vdW-DF2 relaxation of a slab, 6 runs (64 to 71 atoms): 22 to 206 s each on 16 vCPUs (AMD EPYC, Intel Xeon).", "rev-vdW-DF2 single point on a slab, with a search for lower electronic states, 4 runs (64 to 71 atoms): 40 to 566 s each on 16 vCPUs (AMD EPYC, Intel Xeon).", "r²SCAN+rVV10 single point on a slab, with a search for lower electronic states, 2 runs (64 to 71 atoms): 60 to 173 s each on 16 vCPUs (AMD EPYC, Intel Xeon).", "optB88-vdW single point on a slab, with a search for lower electronic states, 2 runs (64 to 71 atoms): 28 to 61 s each on 16 vCPUs (AMD EPYC, Intel Xeon).", "RPBE single point on a slab, with a search for lower electronic states, 2 runs (64 to 71 atoms): 22 to 32 s each on 16 vCPUs (AMD EPYC, Intel Xeon).", "rev-vdW-DF2 force constants of an adsorbate by finite differences in the DFT code, 2 runs (71 atoms): 385 to 554 s each on 16 vCPUs (Intel Xeon)."]}